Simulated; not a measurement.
{"formula": "NaLaCu2F8", "space_group": "I422", "property": "relaxed structure and formation energy", "method": {"name": "r²SCAN", "program": "dft", "known_error": "On oxides and halides in our tests, it missed measured formation enthalpies by 0.07 eV per atom and volumes by 1% on average. Its competing phases and elements may have used any of our builds. Put on one zero, their energies agreed within 0.13 meV per atom in nine of ten, but about one magnetic run in fifty ended in another state."}, "notes": ["A learned potential took the relaxation's first steps, and DFT finished it. No distortion of lower symmetry was looked for, except any that an order of spins or orbitals brings, so the crystal may be unstable against one.", "The hull is built from a list of measured and predicted phases of these elements, in the same method. Most of those were relaxed by a learned potential and then loosely by DFT, which in a few left the potential's cell as it was.", "In our tests the cohesive energies of 22 transition metals missed by 0.4 eV per atom on average, and a compound carries its elements' errors in proportion.", "Through its 8 F, Na shares edges with 4 La, and corners with 8 Cu. Through its 8 F, La shares edges with 4 Na, and corners with 8 Cu. Through its 4 F, Cu shares corners with 4 Na and 4 La.", "The formation energy is relative to bcc Na, double hcp La, fcc Cu and F₂ molecules.", "Our list of phases has no other structure of this formula, so none was compared.", "Its gap is called direct or indirect in the zone of the magnetic cell, which is twice as large as the crystal's primitive cell and folds its bands.", "r²SCAN can choose the wrong magnetic order, or give one to a crystal that really has none."], "caution": "Some of these results are doubtful; see the notes after them.", "values": {"formation_energy_eV_per_atom": -2.912, "energy_above_hull_meV_per_atom": 14, "cohesive_energy_eV_per_atom": 4.56, "band_gap_eV": 2.4, "gap_is_direct": false, "least_direct_gap_eV": 2.47, "density_g_per_cm3": 4.59, "volume_Å3_per_atom": 13.29, "magnetic_order": "antiferromagnetic", "kind_of_order_is_decided_in_this_method": true, "net_moment_μB_per_formula_unit": 0.0, "dimensions_of_bonding": 3, "is_polar": false, "nearest_neighbours_Å": {"Cu–F": 1.89, "La–F": 2.42, "Na–F": 2.43}, "neighbours": {"Na": "8 F at 2.43 Å [NaF₈ square antiprism]", "La": "8 F at 2.42 Å [LaF₈ square antiprism]", "Cu": "4 F at 1.89 Å [CuF₄ square]", "F": "1 Cu at 1.89 Å, 1 La at 2.42 Å and 1 Na at 2.43 Å"}, "shortest_distances_of_other_pairs_Å": {"Na–Cu": 3.81, "La–Cu": 3.81, "Na–La": 3.89, "Cu–Cu": 3.89}, "lowest_mixture_of_other_formulas": [{"formula": "NaCuF3", "space_group": "P-1", "share_of_atoms": 0.417, "formation_energy_eV_per_atom": -2.317, "structure_is_from": "the Materials Project"}, {"formula": "LaF3", "space_group": "P-3c1", "share_of_atoms": 0.333, "formation_energy_eV_per_atom": -4.508, "structure_is_from": "the Materials Project"}, {"formula": "CuF2", "space_group": "P2_1/c", "share_of_atoms": 0.25, "formation_energy_eV_per_atom": -1.833, "structure_is_from": "the Materials Project"}], "energy_above_that_mixture_meV_per_atom": 14}, "structure": {"cell": {"a": 5.503, "c": 10.535}, "sites": [["Na", "2a", 0, 0, 0], ["La", "2b", 0, 0, 0.5], ["Cu", "4d", 0, 0.5, 0.25], ["F", "16k", 0.1737, 0.3247, 0.6252]], "relaxed_in": "r²SCAN", "before_relaxation": {"source": "a guess, made by putting other elements into another crystal's structure, and relaxing or resizing it with learned potentials", "space_group": "I422", "cell": {"a": 5.514, "c": 10.501}, "sites": [["Na", "2a", 0, 0, 0], ["La", "2b", 0, 0, 0.5], ["Cu", "4d", 0, 0.5, 0.25], ["F", "16k", 0.1732, 0.3266, 0.6237]]}}, "notes_on_the_results": {"notes": ["The lowest orders that were compared lie within 1 meV per magnetic atom of each other, so in this method the crystal would order only below about 10 K, if at all, unless other pairs of spins couple more strongly.", "The relaxed crystal is itself among the listed phases, one built by analogy with a form of NaSmCu₂F₈.", "Without a U, the gap in r²SCAN of a compound with moments on an open d shell can be several times too narrow."]}, "run_times": {"relaxation_and_ground_state": ["The learned potential PET-MAD, first guess at the structure, which DFT may not use (12 atoms): 10 s on 4 vCPUs (Intel Xeon).", "r²SCAN single point, 12 runs: from 6 s (12 atoms, 75 k-points, spin-polarised, light settings) to 32 s (12 atoms, 245 k-points, spin-polarised) on 4 vCPUs, summing to 2.7 min.", "r²SCAN single point (24 atoms, 128 k-points, spin-polarised): 8 s on 16 vCPUs (AMD EPYC).", "r²SCAN relaxation (12 atoms, 75 k-points, spin-polarised, 6 steps): 29 s on 4 vCPUs (Intel Xeon).", "r²SCAN single point with band energies, 2 runs (24 atoms, 128 k-points, spin-polarised): 14 s (bands at 28 k-points) and 39 s (bands at 43 k-points) on 16 vCPUs.", "Together these used 30 vCPU-minutes."]}}